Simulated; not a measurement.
{"formula": "La2Au3Zn5", "space_group": "Ibam", "property": "Bader charges", "method": {"name": "r²SCAN, with Bader's analysis of the density", "program": "our DFT code", "known_error": "In our tests on over 100 crystals, our DFT code's and VASP's mean charges of an element differed by 0.01 e in the median, and by about 0.3 e at most, in perchlorates, where our DFT code's match a calculation with all the electrons."}, "notes": ["Sites are numbered by element in the order of the structure's list, and are given only where an element's atoms differ by 0.05 e or more.", "A Bader charge is not an oxidation state: in a salt it's usually smaller, and in an alloy it also counts how the atoms share the space.", "Our own script averages the atoms' charges, and gives any maximum of the density on a bond between two like atoms of a non-metal or metalloid to those atoms.", "Electrons between the atoms, as in an electride, count as an atom's unless the density has a maximum there.", "The values leave out spin–orbit coupling."], "values": {"mean_charges_e": {"La": 1.64, "Au": -1.15, "Zn": 0.03}, "charges_of_unlike_sites_e": {"Au1": -0.94, "Au2": -1.26, "Zn1": 0.26, "Zn2": -0.02, "Zn3": -0.02}, "mean_basin_volumes_Å3": {"La": 22.4, "Au": 25.9, "Zn": 16.1}}, "structure": {"cell": {"a": 10.589, "b": 12.695, "c": 6.042}, "sites": [["La", "8j", 0.2299, 0.1266, 0], ["Au", "4a", 0, 0, 0.25], ["Au", "8j", 0.1566, 0.388, 0], ["Zn", "4b", 0.5, 0, 0.25], ["Zn", "8g", 0, 0.2814, 0.25], ["Zn", "8j", 0.1045, 0.8534, 0]], "relaxed_in": "r²SCAN", "starting_structure": "a calculated one from the Alexandria database"}, "ground_state": {"method": "r²SCAN", "program": "our DFT code", "energy_above_hull_meV_per_atom": 13, "magnetic_order": "none"}, "run_times": {"this_property": ["Our DFT code, r²SCAN single point with Bader charges (20 atoms, 256 k-points): 35 s on 16 vCPUs (Intel Xeon)."]}}